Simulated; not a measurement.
{"formula": "PbMoO4", "space_group": "I4_1/a", "property": "the phonon spectrum, its stability, and the vibrational entropy and zero-point energy", "method": {"name": "harmonic phonons, starting from the crystal as relaxed in r²SCAN", "program": "dft", "settings": {"functional": "PBEsol"}, "run_in": "PBEsol", "as_run": ["The crystal was first relaxed again in that method, from 14.96 to 14.72 Å³ per atom.", "The LO–TO splitting is from Born charges and ε∞ found by perturbation theory with PBEsol."], "by_quantity": ["standard entropy: PBEsol, harmonic, at 298 K, on the crystal relaxed again in that", "heat capacity: PBEsol, harmonic, at constant volume, at 298 K, on the crystal relaxed again in that", "highest phonon at Γ without LO–TO splitting: PBEsol, harmonic, on the crystal relaxed again in that"], "in_general": "Force constants come from frozen waves, after relaxing the crystal again if the functional is another, and the LO–TO splitting from Born charges. Anharmonicity is left out, so a structure that heat keeps stable can have imaginary modes. Soft modes depend strongly on the cell, and therefore on the functional. Nine in ten simple crystals' entropies lie within 6% of measured ones (76 tests; CRC Handbook; Robie and Hemingway, 1995). The DFT code gives the forces and Born charges. Our own scripts find the force constants and frequencies at the calculated wavevectors. phonopy interpolates between them, and the scripts sum over its modes."}, "notes": ["Harmonic phonons with PBEsol, by frozen waves at 4 distinct wavevectors, interpolated by phonopy from a superlattice that is at least 10 Å across. The crystal was first relaxed again in that method, from 14.96 to 14.72 Å³ per atom. The LO–TO splitting is from Born charges and ε∞ found by perturbation theory with PBEsol.", "Dispersion: every mode's frequency in cm⁻¹ along three lines from Γ, in the reciprocal axes of the conventional cell, up to the wave that doubles the primitive cell. A point with * is interpolated. At ζ = 0 the modes have the field of a long wave along that line."], "structure": {"origin_choice": 2, "cell": {"a": 5.455, "c": 12.067}, "sites": [["Pb", "4a", 0, 0.25, 0.125], ["Mo", "4b", 0, 0.25, 0.625], ["O", "16f", 0.1385, 0.0165, 0.7063]], "relaxed_in": "r²SCAN", "starting_structure": "a measured one from the Crystallography Open Database"}, "values": {"has_no_imaginary_phonon_by_PBEsol": true, "lowest_optical_phonon_at_Γ_(negative_if_imaginary)_by_PBEsol_in_cm⁻¹": 63, "highest_phonon_at_Γ_without_the_LO_shift_by_PBEsol_in_cm⁻¹": 867, "lowest_phonon_among_the_waves_that_double_the_cell_(negative_if_imaginary)_by_PBEsol_in_cm⁻¹": 40, "most_imaginary_phonon_(negative_or_0_if_there_is_none)_by_PBEsol_in_cm⁻¹": 0, "top_of_the_phonon_spectrum_by_PBEsol_in_cm⁻¹": 878, "mean_phonon_frequency_by_PBEsol_in_cm⁻¹": 323, "ratio_of_the_lowest_phonon_gap's_upper_edge_to_its_lower_(1_if_there_is_no_gap)_by_PBEsol": 1.07, "zero-point_energy_by_PBEsol_in_meV_per_atom": 60.0, "vibrational_entropy_at_298_K_by_PBEsol_in_J/(K·mol_of_atoms)": 27.1, "harmonic_heat_capacity_at_298_K_by_PBEsol_in_J/(K·mol_of_atoms)": 19.6}, "notes_on_the_results": {"notes": ["Structure in PBEsol: {\"group\": \"I4_1/a\", \"origin\": 2, \"cell\": {\"a\": 5.428, \"c\": 11.986}, \"sites\": [[\"Pb\", \"4a\", 0, 0.25, 0.125], [\"Mo\", \"4b\", 0, 0.25, 0.625], [\"O\", \"16f\", 0.1409, 0.0161, 0.7069]]} Neighbours: Pb has 8 O (4 at 2.59 and 4 at 2.62 Å) [PbO₈ triangular dodecahedron]. Mo has 4 O at 1.78 Å [MoO₄ tetrahedron]. O has 1 Mo at 1.78 Å and 2 Pb at 2.59 and 2.62 Å. The shortest Pb–Mo distance is 3.84 Å.", "Stability: no mode is imaginary at the wavevectors that were calculated, and the interpolation finds none between them, though it can miss a weak instability to a uniform strain.", "At Γ the optical modes are at 63 (×2), 72, 72, 74, 87 (×2), 108 (×2), 109 (×2), 175, 196 (×2), 208, 247, 289 (×2), 309, 309, 344, 349 (×2), 361, 380, 752 (×2), 756, 758 (×2), 774, 867 and 867 cm⁻¹. That is without the field of a longitudinal wave, with which the highest is 877 cm⁻¹. The whole spectrum's top is 878 cm⁻¹.", "On the zone's boundary, where a wave doubles the cell, the lowest mode at each point is 40 cm⁻¹ at q = (0, 0, 1), 44 cm⁻¹ at q = (1/2, 0, 1/2) and 46 cm⁻¹ at q = (1/2, 1/2, 0). The softest has 60% of its kinetic energy on Pb, 20% on Mo and 20% on O, and moves the atoms mostly perpendicular to c. Here q is in the reciprocal axes of the conventional cell.", "Branches, with each element's share of their kinetic energy: 18 from 0 to 224 cm⁻¹ (44% O, 33% Pb, 22% Mo); 10 from 241 to 382 cm⁻¹ (93% O); 8 from 741 to 878 cm⁻¹ (83% O, 17% Mo). The widest gap between them spans 359 cm⁻¹. The lowest gap runs from 224 to 241 cm⁻¹, and the frequency of its upper edge is 1.07 times that of its lower edge.", "The mean frequency is 323 cm⁻¹. By element it is 68 for Pb, 275 for Mo and 398 for O. At 298 K the root-mean-square displacement along one axis, averaged over all directions, is 0.108 Å for Pb, 0.095 Å for Mo and 0.122 Å for O.", "The zero-point energy is 60.0 meV per atom, and the vibrational free energy, with it, is 16 meV per atom at 298 K, −95 at 600 K and −297 at 1000 K. At 298 K the entropy is 27.1 and the heat capacity at constant volume 19.6 J/(K·mol of atoms), which is 79% of 3R. These leave out anharmonicity and thermal expansion.", "Along (ζ, 0, 0), ζ = 0: 0 (×3), 63 (×2), 72, 72, 74, 87, 106, 108, 109 (×2), 157, 175, 196 (×2), 208, 247, 289, 305, 309, 309, 344, 349 (×2), 361, 380, 752 (×2), 756, 758, 774, 867, 867, 877; ζ = 1/2*: 42, 48, 64, 65, 68, 78, 86, 90, 97, 111, 118, 118, 151, 162, 172, 176, 188, 205, 276, 287, 295, 301, 304, 332, 347, 350, 357, 364, 742, 750, 766, 768, 790, 861, 866, 870; ζ = 1: 40 (×2), 49 (×2), 80 (×2), 92 (×2), 99 (×2), 102 (×2), 145 (×2), 166 (×2), 168 (×2), 279 (×2), 305 (×2), 335 (×2), 359 (×2), 366 (×2), 749 (×2), 761 (×2), 822 (×2), 868 (×2).", "Along (ζ, ζ, 0), ζ = 0: as above; ζ = 1/4*: 32, 38, 56, 64, 64, 69, 76, 85, 101, 106, 116, 121, 132, 162, 175, 179, 191, 220, 248, 283, 287, 308, 321, 336, 341, 347, 353, 382, 753, 755, 761, 770, 773, 863, 865, 869; ζ = 1/2: 46 (×2), 62 (×2), 69 (×2), 81 (×2), 100 (×2), 115 (×2), 156 (×2), 162 (×2), 186 (×2), 270 (×2), 306 (×2), 340 (×2), 344 (×2), 364 (×2), 757 (×2), 764 (×2), 810 (×2), 867 (×2).", "Along (0, 0, ζ), ζ = 0: 0 (×3), 63 (×2), 72, 74, 87 (×2), 108 (×2), 109 (×2), 129, 175, 196 (×2), 208, 268, 289 (×2), 309, 309, 344, 349 (×2), 377, 380, 752 (×2), 758 (×2), 774, 856, 867, 867; ζ = 1/2*: 27 (×2), 48, 55 (×2), 79, 87 (×2), 92, 102 (×2), 116, 127 (×2), 169, 186 (×2), 191, 283, 283 (×2), 315, 320, 336, 354 (×2), 371, 376, 749 (×2), 761 (×2), 790, 845, 866, 870; ζ = 1: 40 (×2), 49 (×2), 80 (×2), 92 (×2), 99 (×2), 102 (×2), 145 (×2), 166 (×2), 168 (×2), 279 (×2), 305 (×2), 335 (×2), 359 (×2), 366 (×2), 749 (×2), 761 (×2), 822 (×2), 868 (×2)."]}, "run_times": {"this_calculation": ["PBEsol single point, 12 runs (12 atoms): from 3 s (75 k-points) to 24 s (128 k-points) on 4 vCPUs (Intel Xeon), summing to 3.4 min.", "PBEsol single point, 32 runs (24 atoms, 64 k-points): 7 to 36 s each on 16 vCPUs, summing to 7.2 min.", "PBEsol relaxation, 2 runs (12 atoms): 11 s (200 k-points, 2 steps) and 12 s (75 k-points, 6 steps) on 4 vCPUs (Intel Xeon).", "PBEsol single point with band energies, 2 runs (12 atoms, 75 k-points): 5 s (bands at 47 k-points) and 13 s (bands at 51 k-points) on 4 vCPUs (Intel Xeon).", "PBEsol DFPT permittivity and Born charges with their ground state (12 atoms, 75 k-points, 144-point k-mesh for the field's response in a reduced basis): 1.7 min on 16 vCPUs (Intel Xeon).", "phonopy, phonon spectrum and thermal properties from given force constants (12 atoms): 7 s on 4 vCPUs (AMD EPYC).", "phonopy, phonon dispersion from given force constants (12 atoms): 2 s on 4 vCPUs (AMD EPYC).", "Together these used 2.7 vCPU-hours."]}}